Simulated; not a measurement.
{"title": "SiH₂Cl₂(g) → SiHCl₂* + H*, at two bonded surface atoms (bare Si and bare Si) on otherwise H-covered Si(110)", "sort": "dissociative adsorption", "process": "epitaxy on Si from the vapour, or its doping, pretreatment or contamination", "equation": "SiH₂Cl₂(g) → SiHCl₂* + H*", "surface": "H-covered Si(110): unreconstructed. Each dangling bond bears H, except at the reacting site. The site is two bonded surface atoms (Si and Si), which are bare. What it costs to uncover a site isn't counted. In the equation, * marks a group on the surface.", "molecules": ["dichlorosilane"], "series": [{"series": "dissociative adsorption, as the reaction changes (crystal: Si; face: (110); cover of the other sites: H; at two bonded surface atoms (bare Si and bare Si))", "what_changes": "the reaction", "here": "SiH₂Cl₂(g) → SiHCl₂* + H*"}, {"series": "dissociative adsorption, as the face changes (reaction: SiH₂Cl₂(g) → SiHCl₂* + H*; crystal: Si; cover of the other sites: H)", "what_changes": "the face", "here": "(110), at two bonded surface atoms (bare Si and bare Si)"}, {"series": "dissociative adsorption, as the crystal changes (reaction: SiH₂Cl₂(g) → SiHCl₂* + H*; face: (110); cover of the other sites: H; site: two bonded surface atoms)", "what_changes": "the crystal", "here": "Si, at two bonded surface atoms (bare Si and bare Si)"}, {"series": "dissociative adsorption, as the site changes (reaction: SiH₂Cl₂(g) → SiHCl₂* + H*; crystal: Si; face: (110); cover of the other sites: H)", "what_changes": "the site", "here": "at two bonded surface atoms (bare Si and bare Si)"}, {"series": "dissociative adsorption, as the site's atoms change (reaction: SiH₂Cl₂(g) → SiHCl₂* + H*; crystal: Si; face: (110); cover of the other sites: H; site: two bonded surface atoms)", "what_changes": "the site's atoms", "here": "at two bonded surface atoms (bare Si and bare Si)"}], "method": {"slab": "The slab has 5 atomic layers, and was built at the bulk's r²SCAN+rVV10 lattice constants. Its lowest layer is held, as is the underside's ending of H. The top's reconstruction and cover were chosen, and weren't tested against others. For this record DFT relaxed all but the 24 held atoms of the slab's 82 (Si₆₀H₂₂), in a periodic cell of 11.53 by 10.87 Å at 90° (1.25 nm²) that is 27.5 Å high.", "dft": "Plane-wave PAW DFT in our DFT code, with a cutoff of 510 eV (around which the plane waves fade out), a 2×2 mesh of k-points shifted from Γ by 0.5 and 0.5 of a step, Gaussian smearing of 0.02 eV and a dipole correction. Each gas is one molecule in a box, at the same cutoff. Structures were converged on r²SCAN+rVV10's own forces, to 0.03 eV/Å unless a doubt says otherwise, by our optimiser, in which a learned potential only chooses the next point. Each energy is then a single point with a search for lower electronic states, magnetic ones included. The values in HSE06-D3(BJ), rev-vdW-DF2 and RPBE are such single points on r²SCAN+rVV10's structures, and not those methods' own minima or saddles. RPBE has no dispersion term, so can put a state that dispersion binds, as it does a large adsorbed molecule, far too high.", "search": "Paths were searched with the potential PET-MAD (PET-MAD-S 1.6, learned from r²SCAN without spin), with D3(BJ) added. From 2 choices of reacting atoms it relaxed 103 poses with the bonds half made, tried to climb from 11 of them to saddles, and drove the bonds from 10 other starts, and found 8 paths, repeats included. 4 of the lowest paths were then tried in DFT. The record gives one that runs downhill from the gas if there is one, and otherwise the lowest, preferring those without side reactions. Each saddle has a negative curvature in DFT, and was followed down on both sides. A lower path, or another reaction altogether, may exist. Any barrier between the gas and the path's start wasn't searched for in DFT.", "clusters": "A value “on a cluster” is the slab's in HSE06-D3(BJ), plus the named method's less HSE06-D3(BJ)'s on H14Cl2Si7, which is cut from each structure around the reacting atoms, with H on its 10 cut bonds. A gas is its own cluster. Those runs are our DFT code's, all-electron and scalar-relativistic, with the functionals in x2c-TZVPPall with added diffuse functions, and with no counterpoise correction. CCSD(T) is on restricted Hartree–Fock orbitals, with a frozen core and frozen natural orbitals, in x2c-TZVPPall, and MP2 adds the step to x2c-QZVPPall with diffuse functions, without extrapolating. Whatever the cluster leaves out, such as most of a molecule's binding by dispersion, stays the hybrid's. As a test of the cut, the change from r²SCAN+rVV10 to HSE06-D3(BJ) in the barrier differs by 0.03 eV between cluster and slab, or 12% of that value.", "zero_point_terms": "They are harmonic, from the vibrations of 13 atoms at and around the reacting bonds, with all the others held. Each is for r²SCAN+rVV10's own states, and needn't suit a method whose value is between others.", "warnings": "The optimiser's points go through the program's interface for dynamics, which can warn of a trajectory's energy whenever the search jumps to an unrelated structure. A real change of electronic state at a given structure shows against its single point, and is then listed as a doubt."}, "known_errors": ["This sort of step missed our check against measurements. Against 3 measured activation energies of hydrides' and HCl's sticking on Si(001) and Ge(001), with zero-point terms added and the lowest of our mechanisms for each, r²SCAN+rVV10 was off by 0.33 eV on average (98% of their mean size), and too low in each. On the same structures the error was 0.26 eV (77%) in HSE06-D3(BJ), 0.21 eV (62%) in rev-vdW-DF2, 0.19 eV (57%) in RPBE. An apparent activation energy of sticking is only a rough measure of the saddle's energy from the gas.", "In 94 random steps of this kind, a second search with two to four times the tries found a path more than 0.1 eV lower, or one with no barrier, in 6, where barriers averaged 1.0 eV. Six slower ones hadn't ended, and neither search can find a mechanism that wasn't among its routes.", "On our structures, mostly of non-metals, VASP's single points repeated 133 of r²SCAN+rVV10's barriers to 0.008 eV on average (1% of their mean size), and 159 reaction energies to 0.012 eV (1%). A finer k-mesh moved such values by under 0.01 eV on average (under 1%), and by 0.17 eV at most.", "Energies are electronic ones, extrapolated to no smearing, with no zero-point, thermal or entropy terms and no spin–orbit coupling. They hold for this slab and coverage, and the slab's size wasn't varied for this case."], "reacting_bonds": {"site_and_mechanism": "SiHCl₂ goes to a surface Si atom and H to the other", "bonds_to_form": ["Si83–Si2", "H86–Si5"], "bonds_to_break": ["Si83–H86"]}, "outcome": "One saddle was found on the path.", "values": [{"quantity": "barrier", "definition": "The energy of the saddle less that of the adsorbed complex. The path itself starts 0.04 eV above the latter, and no barrier between those two was calculated.", "eV": {"r²SCAN+rVV10": 0.27, "CCSD(T) on a cluster": 0.42, "HSE06-D3(BJ)": 0.31, "rev-vdW-DF2": 0.35, "RPBE": 0.36, "ωB97M-V on a cluster": 0.4}, "agreement": "The slab's 3 methods with dispersion span 0.08 eV, or 30% of r²SCAN+rVV10's value.", "zero_point_term_to_add_eV": {"r²SCAN+rVV10": 0.0}}, {"quantity": "saddle's energy from the gas", "definition": "The energy of the saddle less that of the reactants apart. It's negative where the saddle lies below the gas's level.", "eV": {"r²SCAN+rVV10": -0.13, "CCSD(T) on a cluster": 0.02, "HSE06-D3(BJ)": -0.26, "rev-vdW-DF2": -0.04, "RPBE": 0.6, "ωB97M-V on a cluster": -0.07}, "agreement": "The slab's 3 methods with dispersion agree on the sign, and span 0.22 eV, or 169% of r²SCAN+rVV10's value. RPBE, without dispersion, has the opposite sign to r²SCAN+rVV10.", "zero_point_term_to_add_eV": {"r²SCAN+rVV10": 0.0}}, {"quantity": "reverse barrier", "definition": "The energy of the saddle less that of the path's end.", "eV": {"r²SCAN+rVV10": 2.32, "CCSD(T) on a cluster": 2.5, "HSE06-D3(BJ)": 2.32, "rev-vdW-DF2": 2.2, "RPBE": 2.14, "ωB97M-V on a cluster": 2.42}, "agreement": "The slab's 3 methods with dispersion span 0.12 eV, or 5% of r²SCAN+rVV10's value.", "zero_point_term_to_add_eV": {"r²SCAN+rVV10": -0.03}}, {"quantity": "largest rise", "definition": "Each method's own largest rise from one state to a later one, between the reactants and the products, among the states that it calculated. In r²SCAN+rVV10 it's from the adsorbed complex to the saddle.", "eV": {"r²SCAN+rVV10": 0.27, "CCSD(T) on a cluster": 0.42, "HSE06-D3(BJ)": 0.31, "rev-vdW-DF2": 0.35, "RPBE": 0.6, "ωB97M-V on a cluster": 0.4}, "agreement": "The slab's 3 methods with dispersion span 0.08 eV, or 30% of r²SCAN+rVV10's value.", "zero_point_term_to_add_eV": {"r²SCAN+rVV10": 0.0}}, {"quantity": "adsorption energy", "definition": "The energy of the adsorbed complex less that of the reactants apart. It's negative where the gas binds, before it reacts. Only places near the reacting sites were searched.", "eV": {"r²SCAN+rVV10": -0.4, "CCSD(T) on a cluster": -0.4, "HSE06-D3(BJ)": -0.57, "rev-vdW-DF2": -0.39, "RPBE": 0.24, "ωB97M-V on a cluster": -0.47}, "agreement": "The slab's 3 methods with dispersion agree on the sign, and span 0.18 eV, or 45% of r²SCAN+rVV10's value. RPBE, without dispersion, has the opposite sign to r²SCAN+rVV10.", "zero_point_term_to_add_eV": {"r²SCAN+rVV10": 0.0}}, {"quantity": "reaction energy", "definition": "The energy of the path's end less that of the reactants apart. It's negative where the step releases energy. The product is the minimum in which this path ends, and may not be the lowest.", "eV": {"r²SCAN+rVV10": -2.45, "CCSD(T) on a cluster": -2.49, "HSE06-D3(BJ)": -2.58, "rev-vdW-DF2": -2.24, "RPBE": -1.54, "ωB97M-V on a cluster": -2.49}, "agreement": "The slab's 3 methods with dispersion agree on the sign, and span 0.34 eV, or 14% of r²SCAN+rVV10's value. RPBE, without dispersion, has the same sign as r²SCAN+rVV10.", "zero_point_term_to_add_eV": {"r²SCAN+rVV10": 0.04}}], "rate_constants": {"about": "log₁₀ of rates in s⁻¹ over one saddle at one site, by harmonic transition-state theory. Each takes its method's energies, and r²SCAN+rVV10's quantum vibrations of the atoms that the zero-point terms cover, with those under 50 cm⁻¹ raised to that. The spread is that of the methods with dispersion. It isn't the whole error, since tunnelling, other paths, anharmonic motion and the other atoms' entropy are left out. None is given where a barrier is too low for the theory, or from a molecule that the method binds by under 3kT. They haven't been checked against measurements, and aren't rates of growth or etching.", "tables": [{"of": "From the gas over the saddle. It's for a free site and an ideal gas at 1 Torr, and holds while adsorbed molecules mostly desorb again. None is given where they would mostly fill the site.", "rates": [{"celsius": 400, "log10_per_second": {"r²SCAN+rVV10": 1.4, "CCSD(T) on a cluster": 0.3, "HSE06-D3(BJ)": 2.4, "rev-vdW-DF2": 0.7, "RPBE": -4.0, "ωB97M-V on a cluster": 1.0}, "spread_in_decades": 2.1}, {"celsius": 600, "log10_per_second": {"r²SCAN+rVV10": 1.4, "CCSD(T) on a cluster": 0.5, "HSE06-D3(BJ)": 2.1, "rev-vdW-DF2": 0.8, "RPBE": -2.8, "ωB97M-V on a cluster": 1.0}, "spread_in_decades": 1.6}, {"celsius": 800, "log10_per_second": {"r²SCAN+rVV10": 1.4, "CCSD(T) on a cluster": 0.7, "HSE06-D3(BJ)": 2.0, "rev-vdW-DF2": 0.9, "RPBE": -2.0, "ωB97M-V on a cluster": 1.1}, "spread_in_decades": 1.3}, {"celsius": 1000, "log10_per_second": {"r²SCAN+rVV10": 1.4, "CCSD(T) on a cluster": 0.8, "HSE06-D3(BJ)": 1.9, "rev-vdW-DF2": 1.0, "RPBE": -1.5, "ωB97M-V on a cluster": 1.2}, "spread_in_decades": 1.1}]}, {"of": "From the adsorbed complex over the saddle. The molecule can desorb instead, so this doesn't rank gases by how readily they react.", "rates": [{"celsius": 400, "log10_per_second": {"r²SCAN+rVV10": 9.7, "CCSD(T) on a cluster": 8.6, "HSE06-D3(BJ)": 9.4, "rev-vdW-DF2": 9.1, "RPBE": null, "ωB97M-V on a cluster": 8.7}, "spread_in_decades": 1.1}, {"celsius": 600, "log10_per_second": {"r²SCAN+rVV10": 10.2, "CCSD(T) on a cluster": 9.3, "HSE06-D3(BJ)": 9.9, "rev-vdW-DF2": 9.7, "RPBE": null, "ωB97M-V on a cluster": 9.4}, "spread_in_decades": 0.9}, {"celsius": 800, "log10_per_second": {"r²SCAN+rVV10": 10.4, "CCSD(T) on a cluster": 9.7, "HSE06-D3(BJ)": 10.2, "rev-vdW-DF2": 10.1, "RPBE": null, "ωB97M-V on a cluster": 9.8}, "spread_in_decades": 0.7}, {"celsius": 1000, "log10_per_second": {"r²SCAN+rVV10": 10.6, "CCSD(T) on a cluster": 10.0, "HSE06-D3(BJ)": 10.4, "rev-vdW-DF2": 10.3, "RPBE": null, "ωB97M-V on a cluster": 10.1}, "spread_in_decades": 0.6}]}, {"of": "Backwards from the path's end over the saddle.", "rates": [{"celsius": 400, "log10_per_second": {"r²SCAN+rVV10": -4.3, "CCSD(T) on a cluster": -5.7, "HSE06-D3(BJ)": -4.3, "rev-vdW-DF2": -3.4, "RPBE": -2.9, "ωB97M-V on a cluster": -5.1}, "spread_in_decades": 2.3}, {"celsius": 600, "log10_per_second": {"r²SCAN+rVV10": -0.4, "CCSD(T) on a cluster": -1.4, "HSE06-D3(BJ)": -0.4, "rev-vdW-DF2": 0.3, "RPBE": 0.7, "ωB97M-V on a cluster": -0.9}, "spread_in_decades": 1.7}, {"celsius": 800, "log10_per_second": {"r²SCAN+rVV10": 2.1, "CCSD(T) on a cluster": 1.3, "HSE06-D3(BJ)": 2.1, "rev-vdW-DF2": 2.7, "RPBE": 3.0, "ωB97M-V on a cluster": 1.6}, "spread_in_decades": 1.4}, {"celsius": 1000, "log10_per_second": {"r²SCAN+rVV10": 3.8, "CCSD(T) on a cluster": 3.1, "HSE06-D3(BJ)": 3.8, "rev-vdW-DF2": 4.3, "RPBE": 4.5, "ωB97M-V on a cluster": 3.4}, "spread_in_decades": 1.2}]}]}, "notes": ["HSE06-D3(BJ)'s values, and those on a cluster that build on them, are less sure, since the program warned of the adsorbed complex (dispersion reference change)."], "states": {"about": "All of these are r²SCAN+rVV10's, unless a key names another method. An atom's number is its place in the cell, and a bonded neighbour is any atom within about 1.3 times the sum of the covalent radii, which at a saddle can be a mere contact. Energies count from the surface before the step, with any arriving gas far away. An imaginary wavenumber is from DFT's curvature along a direction that the optimiser's model gave, so its size is a lower limit. Stiff vibrations are the harmonic ones above 1300 cm⁻¹, of the atoms around the reacting bonds alone. Bader's charges are left out where their basins were doubtful, and on a slab with covalent bonds between like atoms, where their signs can mislead. Löwdin's are on another scale, and are too positive by the electrons that their orbitals miss, as their mean shows. A slab's gap and edges are those of the whole thin slab at its k-points, surface states and underside included, so they aren't the material's own. Those points omit Γ, so they can overstate even the slab's gap, and serve only to compare states. Where a molecule has no bound empty level, its LUMO is a state of its box. The dipole is the whole cell's, and is positive where its positive end is on top.", "in_order": [{"state": "the surface before the step", "is": "a minimum", "stiff_vibrations_per_cm": [2136, 2160], "bonded_neighbours_Å": {"Si2": "Si5 2.28, Si4 2.37, Si14 2.41", "Si5": "Si2 2.28, Si17 2.32, Si3 2.34"}, "loewdin_charges_e": {"Si2": -0.14, "Si5": 0.22, "mean of all atoms": 0.04}, "gap_eV": {"r²SCAN+rVV10": 1.0, "HSE06-D3(BJ)": 1.41}, "band_edges_from_the_vacuum_eV": {"r²SCAN+rVV10": {"highest_filled": -5.14, "lowest_empty": -4.15}, "HSE06-D3(BJ)": {"highest_filled": -5.35, "lowest_empty": -3.94}}, "dipole_e_Å": -0.07}, {"state": "the arriving gas", "is": "a molecule of SiH₂Cl₂", "lengths_Å": {"Si83–H86": 1.47}, "stiff_vibrations_per_cm": [2268, 2280], "bonded_neighbours_Å": {"Si83": "H86 1.47, H87 1.47, Cl84 2.04, Cl85 2.04", "H86": "Si83 1.47"}, "loewdin_charges_e": {"Si83": 0.97, "H86": -0.08, "mean of all atoms": 0.07}, "homo_lumo_gap_eV": {"r²SCAN+rVV10": 7.38, "HSE06-D3(BJ)": 8.03}}, {"state": "the adsorbed complex", "is": "a minimum off the path, the lowest that was found with the gas whole, which may lie at another site", "energy_eV": -0.4, "lengths_Å": {"Si83–H86": 1.52, "H86–Si5": 2.1, "Si83–Si5": 3.3}, "stiff_vibrations_per_cm": [1955, 2126, 2168, 2293], "bonded_neighbours_Å": {"Si5": "Si2 2.30, Si17 2.33, Si3 2.35", "Si83": "H87 1.47, H86 1.52, Cl84 2.03, Cl85 2.03", "H86": "Si83 1.52"}, "loewdin_charges_e": {"Si5": 0.22, "Si83": 0.96, "H86": -0.11, "mean of all atoms": 0.04}, "gap_eV": {"r²SCAN+rVV10": 1.17, "HSE06-D3(BJ)": 1.58}, "dipole_e_Å": 0.0}, {"state": "the path's start", "is": "a minimum", "energy_eV": -0.36, "lengths_Å": {"Si83–Si2": 3.75, "H86–Si5": 1.99, "Si83–H86": 1.53}}, {"state": "the saddle", "is": "a saddle", "energy_eV": -0.13, "lengths_Å": {"Si83–Si2": 2.94, "H86–Si5": 1.65, "Si83–H86": 1.65}, "angles_deg": {"H86–Si83–Si2": 76, "Si83–H86–Si5": 107}, "imaginary_wavenumber_per_cm": 117, "stiff_vibrations_per_cm": [1538, 2153, 2158, 2291], "bonded_neighbours_Å": {"Si2": "Si5 2.32, Si4 2.37, Si14 2.37", "Si5": "H86 1.65, Si2 2.32, Si17 2.35, Si3 2.37, Si83 2.65", "Si83": "H87 1.46, H86 1.65, Cl85 2.03, Cl84 2.08, Si5 2.65", "H86": "Si5 1.65, Si83 1.65"}, "loewdin_charges_e": {"Si2": -0.21, "Si5": 0.2, "Si83": 0.95, "H86": -0.04, "mean of all atoms": 0.04}, "gap_eV": {"r²SCAN+rVV10": 1.67, "HSE06-D3(BJ)": 2.1}, "dipole_e_Å": -0.09}, {"state": "the path's end", "is": "a minimum", "energy_eV": -2.45, "lengths_Å": {"Si83–Si2": 2.37, "H86–Si5": 1.49, "Si83–H86": 3.91}, "stiff_vibrations_per_cm": [2163, 2166, 2173, 2253], "bonded_neighbours_Å": {"Si2": "Si4 2.35, Si5 2.35, Si14 2.36, Si83 2.37", "Si5": "H86 1.49, Si3 2.35, Si17 2.35, Si2 2.35", "Si83": "H87 1.47, Cl85 2.06, Cl84 2.06, Si2 2.37", "H86": "Si5 1.49"}, "loewdin_charges_e": {"Si2": -0.04, "Si5": 0.15, "Si83": 0.79, "H86": -0.04, "mean of all atoms": 0.04}, "gap_eV": {"r²SCAN+rVV10": 2.05, "HSE06-D3(BJ)": 2.49}, "dipole_e_Å": -0.21}]}, "structures": {"about": "Positions in Å of the reacting groups and the atoms that hold them, with the vacuum along +z. The slab is periodic in its plane, so two bonded atoms may be printed a cell apart. The minima and saddles are r²SCAN+rVV10's.", "the path's start": "Si2 3.77 1.15 15.19; Si3 7.67 1.34 14.81; Si4 1.97 2.67 14.86; Si5 5.59 2.40 14.54; Si14 3.87 0.06 13.06; Si17 5.75 4.12 12.96; Si83 5.81 3.15 17.61; Cl84 7.35 4.11 18.52; Cl85 4.03 3.77 18.35; H86 5.85 3.56 16.14; H87 5.96 1.69 17.73", "the saddle": "Si2 3.77 1.19 15.12; Si3 7.70 1.35 14.82; Si4 1.96 2.69 14.85; Si5 5.63 2.49 14.60; Si14 3.84 0.02 13.06; Si17 5.77 4.15 12.94; Si83 5.47 2.31 17.24; Cl84 7.10 3.25 18.11; Cl85 3.82 3.04 18.18; H86 5.65 3.37 15.99; H87 5.76 0.90 17.49", "the path's end": "Si2 3.84 1.37 14.92; Si3 7.70 1.37 14.87; Si4 1.91 2.71 14.89; Si5 5.77 2.72 14.88; Si14 3.84 -0.01 13.01; Si17 5.76 4.08 12.97; Si83 3.84 0.33 17.05; Cl84 5.51 0.91 18.10; Cl85 2.20 0.97 18.11; H86 5.77 3.60 16.09; H87 3.81 -1.15 17.10"}, "run_times": ["relaxations with the learned potential PET-MAD and D3(BJ) (82 atoms): 29 s on 8 vCPUs (AMD EPYC).", "search for the step's paths with the learned potential PET-MAD and D3(BJ) (87 atoms): 1,051 s on 16 vCPUs (Intel Xeon).", "r²SCAN+rVV10 relaxation in our DFT code, with the learned potential PET-MAD choosing the steps, 4 runs (82 to 87 atoms): 39 to 56 s each on 16 vCPUs (AMD EPYC).", "r²SCAN+rVV10 single point in our DFT code, with a search for lower electronic states, 7 runs (82 to 87 atoms): 47 to 81 s each on 16 vCPUs (AMD EPYC).", "r²SCAN+rVV10 relaxation of a molecule in our DFT code, with the learned potential PET-MAD choosing the steps (5 atoms): 17 s on 8 vCPUs (AMD EPYC).", "r²SCAN+rVV10 single point of a molecule in our DFT code, with a search for lower electronic states (5 atoms): 21 s on 8 vCPUs (AMD EPYC).", "r²SCAN+rVV10 search for saddles and their ends in our DFT code, with the learned potential PET-MAD choosing the steps (87 atoms): 714 s on 16 vCPUs (AMD EPYC).", "rev-vdW-DF2 single point of a molecule in our DFT code, with a search for lower electronic states (5 atoms): 11 s on 8 vCPUs (AMD EPYC).", "RPBE single point of a molecule in our DFT code, with a search for lower electronic states (5 atoms): 7 s on 8 vCPUs (AMD EPYC).", "HSE06-D3(BJ) single point of a molecule in our DFT code, with a search for lower electronic states (5 atoms): 16 s on 8 vCPUs (AMD EPYC).", "rev-vdW-DF2 single point in our DFT code, with a search for lower electronic states (82 atoms): 45 s on 16 vCPUs (AMD EPYC).", "RPBE single point in our DFT code, with a search for lower electronic states (82 atoms): 38 s on 16 vCPUs (AMD EPYC).", "HSE06-D3(BJ) single point in our DFT code, with a search for lower electronic states (82 atoms): 13 s on one H200.", "rev-vdW-DF2 single points on 3 structures in our DFT code, with a search for lower electronic states (87 atoms): 113 s on 16 vCPUs (AMD EPYC).", "RPBE single points on 3 structures in our DFT code, with a search for lower electronic states (87 atoms): 87 s on 16 vCPUs (AMD EPYC).", "HSE06-D3(BJ) single points on 3 structures in our DFT code, with a search for lower electronic states (87 atoms): 53 s on one H200.", "r²SCAN+rVV10 force constants by finite differences in our DFT code, 4 runs (82 to 87 atoms): 237 to 506 s each on 16 vCPUs (AMD EPYC).", "r²SCAN+rVV10 force constants by finite differences in our DFT code (5 atoms): 58 s on 8 vCPUs (AMD EPYC).", "single points of a molecule or a capped cluster in HSE06-D3(BJ), ωB97M-V, r²SCAN+rVV10, in a triple-zeta basis, in our DFT code, 5 runs (5 to 23 atoms): 3 to 31 s each on 8 vCPUs (AMD EPYC).", "CCSD(T) of a molecule or a capped cluster in a triple-zeta basis, with MP2 in a quadruple-zeta one, in our DFT code (18 atoms): 57 s on 16 vCPUs (AMD EPYC).", "CCSD(T) of a molecule or a capped cluster in a triple-zeta basis, with MP2 in a quadruple-zeta one, in our DFT code (5 atoms): 5 s on 8 vCPUs (AMD EPYC).", "CCSD(T) of a molecule or a capped cluster in a triple-zeta basis, with MP2 in a quadruple-zeta one, in our DFT code, 3 runs (23 atoms): 53 to 77 s each on 32 vCPUs (AMD EPYC)."]}